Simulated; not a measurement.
{"formula": "Pt4GeSi3", "space_group": "Pm", "property": "optical response and colour of a metal", "method": {"name": "r²SCAN", "program": "dft", "known_error": "In our tests on 21 metals, its reflectance near 633 nm missed the measured one by 4 percentage points in the median, but by 19 to 28 in copper, TiN and AuAl₂, and in an earlier test by 38 in VN."}, "notes": ["The spectrum is that of independent particles, without local fields or spin–orbit coupling. The free electrons' damping isn't calculated, but taken as 0.1 eV. The transitions between bands are smeared by 0.1 eV, and their lifetimes, which would smooth peaks and dips, are left out.", "A reflectance is a flat surface's at normal incidence, and the colour is that of its mirror reflection in daylight. They and ε are means over polarisations. The film is free-standing and has that mean ε, and the sunlight is AM1.5G. The sphere is far smaller than the wavelength, and a value for a range is a mean over photon energy.", "The lowest plasmon is taken as the first energy at which ε₁ rises through zero with an ε₂ under 2, or under 5 if that zero is sharp. The strongest peak of energy loss can lie far higher. Over 8 eV ε₁ often grazes zero, so the plasmon can be many eV wide, and another zero could have counted. Its energy hasn't been tested against measurement."], "structure": {"cell": {"a": 5.665, "b": 3.627, "c": 6.008, "beta": 90.14}, "sites": [["Pt", "1a", 0, 0, 0], ["Pt", "1a", 0.4933, 0, 0.8995], ["Pt", "1b", 0.0166, 0.5, 0.4003], ["Pt", "1b", 0.5035, 0.5, 0.5235], ["Ge", "1a", 0.6855, 0, 0.2916], ["Si", "1a", 0.1851, 0, 0.6217], ["Si", "1b", 0.3231, 0.5, 0.1217], ["Si", "1b", 0.8233, 0.5, 0.7856]], "relaxed_in": "r²SCAN", "starting_structure": "a calculated one from the Open Quantum Materials Database"}, "values": {"unscreened_plasma_energy_of_free_electrons_eV": 4.66, "least_unscreened_plasma_energy_over_polarisations_eV": 4.37, "polarisation_of_plasmon_and_onset": "none, as they are those of the mean ε", "lowest_plasmon_eV": 20.04, "interband_onset_eV": null, "reflectance_percent": {"450 nm": 47, "550 nm": 43, "633 nm": 43, "650 nm": 43}, "permittivity_at_633_nm": {"ε1": 8.6, "ε2": 15}, "interband_ε2": {"0.5 eV": 40, "0.75 eV": 17, "1 eV": 15, "1.25 eV": 13, "1.5 eV": 11, "2 eV": 14, "3 eV": 19, "5 eV": 11}, "colour_CIELAB": {"L*": 72, "a*": 1, "b*": -4, "C*": 4}, "sunlight_absorbed_by_an_opaque_piece_percent": 50, "daylight_through_a_10_nm_film_percent": 28, "width_of_hyperbolic_range_eV": 0.0, "absorption_of_a_small_sphere_in_water_um2_per_um3": {"400 to 700 nm": 10, "700 to 1350 nm": 8.0}, "mean_interband_ε2_from_800_to_2500_nm": 17}, "ground_state": {"method": "r²SCAN", "program": "dft", "energy_above_hull_meV_per_atom": 11, "magnetic_order": "none"}, "notes_on_the_results": {"notes": ["The free electrons' plasma energy is 4.66 eV (4.8 along b, 4.8 at 11° from a and 4.4 at 12° from c). The mean ε₁ first rises through zero at 1.28 eV, but with an ε₂ of 14 that is too damped to count as a plasmon. The lowest zero that is sharp, or has little loss, is the plasmon at 20.04 eV.", "Up to 8 eV, the mean ε₂ of the transitions between bands has a local peak of 19 at 2.9 eV. It is already over 1 at 0.3 eV, the lowest energy that is looked at, so no onset is given. A clear window, in which it stays under 1 just above the plasmon, is looked for only where the plasmon lies under 5 eV.", "Between 0.5 and 5 eV, a small sphere of it in water absorbs with its most prominent peak at 1.41 eV, where its cross-section for each volume is 9.0 μm² per μm³ and ε is −1.7 + 14i for the polarisation that absorbs most. By 5 eV that cross-section has risen further, to 44. The sphere's plasmon needs ε₁ near −3.5 and a small ε₂.", "From 4.91 eV to 6.91 eV, ε₁ is negative for one polarisation and positive for another, and that is the widest of several such stretches. But to count as hyperbolic it has to be larger in size than ε₂ in both, and no such range is 0.05 eV wide. Within that stretch it comes nearest at 5.80 eV, where ε is −1.6 + 10i at 6° from c and 1.4 + 8.0i along b."]}, "run_times": {"this_property": ["r²SCAN single point with independent-particle optics (8 atoms, 480 k-points, 240-point k-mesh for the optics, 109 bands, k·p interpolation between the k-points): 1.8 min on 4 vCPUs (AMD EPYC)."]}}